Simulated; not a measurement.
{"formula": "YbIr3B2", "space_group": "P6/mmm", "property": "magnetic ground state among collinear orders", "method": {"name": "r²SCAN", "program": "dft", "known_error": "On compounds of Ce, Yb and the actinides in our tests, it told rightly whether a magnet has a net moment or is an antiferromagnet in 29 of 41, and gave moments to 30 of 43 that have no magnetic order."}, "notes": ["The moments are spins alone, and a site's is that within a sphere whose radius is about 0.4 of its atom's shortest bond.", "The values with spin–orbit coupling rest on a further run, with no atom moved and the spins started along c. All the others leave it out.", "r²SCAN binds trivalent Yb too weakly, by about 0.6 eV for each Yb atom beyond its usual error, and divalent YbCl₂ by 0.4, in our tests against measurement. It also puts Yb's filled 4f levels too high, which narrows the gap of a compound of divalent Yb or closes it."], "caution": "Some of these results are doubtful; see the notes after them.", "structure": {"cell": {"a": 5.589, "c": 2.934}, "sites": [["Yb", "1a", 0, 0, 0], ["Ir", "3g", 0.5, 0, 0.5], ["B", "2c", "1/3", "2/3", 0]], "relaxed_in": "r²SCAN", "starting_structure": "a calculated one from the Materials Project"}, "values": {"magnetic_order": "antiferromagnetic", "kind_of_order_is_decided_in_this_method": false, "net_moment_μB_per_formula_unit": 0.0, "site_moments_μB": {"Yb": [0.29, -0.29]}, "with_spin_orbit": {"sizes_of_spin_moments_μB": {"Yb": 0.24}}, "without_it_on_the_same_k_points": {"sizes_of_spin_moments_μB": {"Yb": 0.28}}, "list_of_orders": [{"order": "the ground state's order (spins opposed in none of the Yb–Yb pairs at 2.94 Å and 2/3 at 5.59 Å)", "energy_meV_per_magnetic_atom": -0.1}, {"order": "parallel spins", "energy_meV_per_magnetic_atom": 0}, {"order": "spins opposed in all of the Yb–Yb pairs at 2.94 Å and none at 5.59 Å", "energy_meV_per_magnetic_atom": 1.5}, {"order": "spins opposed in all of the Yb–Yb pairs at 2.94 Å and 2/3 at 5.59 Å", "energy_meV_per_magnetic_atom": 1.9}]}, "ground_state": {"method": "r²SCAN", "program": "dft", "energy_above_hull_meV_per_atom": 0}, "notes_on_the_results": {"notes": ["By their coarse meshes of k-points, the list's energies can be several meV off.", "The magnetic order is undecided, since the lowest states are too close to rank with confidence. One of them has a net moment of 0.3 μB per formula unit, and the values are for another. Spins are parallel out to 2.93 Å, and opposed in 2/3 of the Yb–Yb pairs at 5.59 Å and in none at 5.87 Å. The spins form alternating (100) layers, 4.8 Å apart. DFT often gives a metal weak moments that the real one lacks, so this one's may not be real.", "This is the lowest state found from five collinear starts. The list's distances and energies, per Yb, are from rougher runs with fewer k-points, on the structure relaxed from parallel spins. With the two compared states relaxed and with the full k-points, this state lies 0.7 meV per Yb below parallel spins. The list leaves out the state without moments, which lies at +16.6.", "Spin–orbit coupling takes the ground state's density of states at the Fermi level from 0.76 to 1.31 per eV per atom. So large a change may come from a sharp peak, and is then unreliable."]}}